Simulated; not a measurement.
{"material": "amorphous SiO₂/largely crystalline HfO₂ with an oxide layer of 50% B and 50% P", "family": "dipole layers between amorphous silica and largely crystalline hafnia", "design": {"dopant": "P", "codopant": "B", "share": 50}, "added_cations_1e14_per_cm2": {"B": 3.63, "P": 3.63}, "method": "Learned potentials made this structure. NEP89 quenched the two films, and PET-MAD relaxed them, and then, with every mass set to 25 u, melted the middle of the stack at 5000 K, held it at 3200 K for 4.5 ps, cooled it to 1400 K in 9 ps and then to 100 K, and relaxed it. r²SCAN at 500 eV (PAW, Γ point, dipole correction) then relaxed it for up to 12 steps, towards 0.12 eV/Å. Atoms tagged 0 stayed where the potentials put them, and those tagged 2 moved as one body. The undoped stacks' and crystalline oxides' values were calculated beforehand in the DFT code, with the same PAW files. A threshold shift is the vacuum step of a blank, which is the same stack with a layer of HfO₂, less this stack's. In trials with P alone, no chain of bonds joined the silica to the hafnia in 3 of 16 cells. The shift of such a cell is that of two separate faces with the oxide between them, and not of a bonded gate stack.", "check_against_measurements": "This method missed its check: for six elements, differences between mean shifts were 0.32 V off, where 0.25 was allowed and predicting no change gives 0.44. That supports a large change's direction, and not its size. The other quantities are unchecked. No measured shift was compared for B. No measured shift was compared for P.", "limits": "There is no silicon channel, gate metal or fixed charge, and the layer was put at the interface by hand. The potentials have no explicit long-range electrostatics. PET-MAD's energies favour large dipoles more than r²SCAN's do, so it probably exaggerates differences between layers. The slab's free faces can set its gap. The melt's height is fixed by an assumed volume for each oxide, which the added thickness mostly repeats.", "note": "This is one small glass. Its step scatters from glass to glass by 0.6 to 1.2 V, depending on the layer, so only the mean of many is a prediction. A state's shares are as the DFT code divides it among the atoms, and another division would give other shares.", "zero_of_the_shifts": "The blank only adds HfO₂ to HfO₂, which should shift nothing, yet its vacuum step lies 0.26 ± 0.05 V from that of the stack with no layer, for an unknown cause. So the zero of these shifts is unsure by about that much, and those from the blank were mostly more negative than the measured ones.", "threshold_shift_of_all_cells_V": {"mean": -0.343, "standard_error": 0.113, "cells": 126, "mean_from_the_stack_with_no_layer": -0.078}, "r2SCAN": {"vacuum_step_hafnia_less_silica_eV": 0.531, "slab_gap_eV": 3.391, "highest_filled_state_shares": {"O": 0.95, "Si": 0.0, "Hf": 0.05, "P": 0.0, "B": 0.0}, "lowest_empty_state_shares": {"O": 0.68, "Si": 0.3, "Hf": 0.0, "P": 0.01, "B": 0.0}, "threshold_shift_V": -2.917, "largest_force_left_eV_per_angstrom": 0.06, "dopants": {"B": {"effective_coordination_number": 2.89, "oxygen_bond_angstrom": 1.367, "share_of_its_oxygens_on_Si": 0.25, "share_of_its_oxygens_on_Hf": 0.67}, "P": {"effective_coordination_number": 3.97, "oxygen_bond_angstrom": 1.534, "share_of_its_oxygens_on_Si": 0.5, "share_of_its_oxygens_on_Hf": 0.44}}, "Si_O_Si_bridges": 42, "oxygens_on_one_Si": 13, "O_O_bonds": 0}, "structure_from_the_learned_potentials": {"cell_angstrom": [10.5, 10.5, 30.0], "elements": "O Si Si Si O O O Si O O O Si Si O Si O Si Si Si O Si O O Si O O O Si Si O O O O O Si O O Si O O Si O O O O Si O O Si O O O O Si O Si O O O Si Si O O Si O O O O O O O O Hf O O Hf O O O O Hf O O Hf Hf O Hf O O O Hf O Hf O O O O O Hf O Hf O O O Hf O O Hf O O Hf Hf O O Hf O O O O Hf Hf O O O O Hf O Hf O O Hf O O O Hf O O O Hf O Hf O O Hf O O O O O P O O P B B P O P O O O B O B O O O O", "tags": "111000111110010001101110010110011100010110000011001010110000011100100001212122111212211222111112212121112212111121222211221111222212112222221121111111111111111111111111", "positions_angstrom": [[4.204, 2.844, 12.391], [4.561, 4.256, 11.623], [6.48, 7.279, 9.403], [1.159, 3.825, 6.222], [6.919, 7.622, 6.237], [6.469, 1.469, 6.459], [0.01, 4.271, 10.214], [10.252, 4.438, 11.793], [8.802, 9.682, 12.613], [6.252, 10.038, 13.275], [3.302, 8.261, 11.075], [8.874, 3.632, 6.547], [10.361, 4.846, 8.722], [3.866, 0.354, 13.513], [3.841, 4.795, 6.026], [1.033, 4.197, 7.808], [7.846, 0.888, 7.136], [8.178, 1.564, 10.023], [4.257, 9.371, 10.293], [4.77, 3.497, 5.626], [7.468, 4.548, 10.899], [9.759, 1.215, 10.06], [0.07, 8.048, 12.243], [8.081, 8.376, 7.121], [1.217, 0.791, 8.458], [10.401, 1.005, 12.864], [1.856, 8.238, 7.639], [0.474, 8.62, 15.4], [0.349, 0.038, 9.66], [8.982, 2.022, 6.84], [10.392, 9.069, 9.091], [6.153, 4.258, 11.755], [5.616, 8.422, 10.24], [4.52, 8.332, 13.351], [2.26, 1.358, 7.356], [3.602, 4.779, 7.625], [3.718, 9.927, 8.849], [7.645, 0.268, 12.704], [2.317, 4.683, 5.433], [7.856, 3.182, 10.043], [3.61, 1.33, 12.184], [7.567, 8.204, 8.681], [1.594, 2.268, 6.207], [10.159, 4.002, 5.596], [4.715, 6.122, 5.704], [6.066, 3.047, 6.51], [4.062, 5.779, 12.109], [7.351, 0.943, 11.279], [0.318, 7.854, 8.115], [0.245, 6.421, 8.888], [0.842, 10.049, 11.131], [8.157, 9.908, 6.58], [0.628, 9.571, 14.105], [4.162, 3.597, 8.567], [8.683, 4.757, 11.956], [3.6, 7.329, 12.373], [7.372, 3.883, 5.985], [3.384, 2.216, 8.168], [7.768, 0.681, 8.722], [3.17, 9.232, 7.473], [5.41, 7.195, 6.714], [4.041, 4.047, 10.105], [7.173, 6.001, 10.171], [10.48, 9.842, 12.58], [5.585, 6.609, 8.229], [2.811, 0.039, 6.579], [4.301, 0.321, 11.084], [9.612, 7.793, 6.994], [8.996, 4.578, 7.87], [4.389, 8.449, 6.782], [5.712, 3.369, 8.081], [2.25, 7.224, 13.272], [4.309, 10.437, 24.138], [2.139, 8.783, 20.966], [5.782, 10.438, 22.753], [3.202, 0.136, 20.453], [3.017, 8.694, 24.51], [8.302, 6.936, 22.559], [9.678, 1.402, 20.728], [3.661, 4.735, 19.058], [8.923, 3.973, 17.402], [8.305, 3.437, 22.56], [9.703, 5.75, 17.644], [4.309, 3.437, 24.141], [6.893, 5.19, 23.045], [4.496, 7.342, 19.804], [7.815, 8.959, 16.977], [5.776, 6.938, 22.751], [0.21, 1.687, 24.561], [0.21, 8.688, 24.564], [5.952, 1.591, 19.036], [7.079, 1.709, 20.853], [8.712, 3.069, 20.475], [7.475, 10.409, 18.71], [1.878, 1.63, 20.94], [3.056, 10.438, 22.553], [5.457, 8.686, 24.566], [5.107, 10.254, 19.905], [9.561, 3.437, 24.141], [0.064, 2.88, 16.697], [1.643, 5.192, 23.039], [4.292, 2.09, 20.121], [5.807, 2.12, 15.017], [0.278, 0.801, 18.088], [1.646, 1.689, 23.038], [0.525, 6.941, 22.748], [4.078, 4.767, 16.646], [6.896, 1.687, 23.046], [5.701, 8.94, 17.368], [9.827, 8.974, 19.566], [5.982, 8.529, 19.431], [9.487, 6.744, 19.279], [5.781, 3.438, 22.754], [7.263, 5.224, 16.755], [1.646, 8.69, 23.037], [0.53, 10.439, 22.748], [0.208, 5.189, 24.564], [5.455, 5.189, 24.567], [7.714, 2.934, 18.685], [2.731, 3.357, 20.273], [9.559, 6.938, 24.141], [8.307, 10.431, 22.561], [1.878, 5.148, 20.931], [7.191, 8.79, 20.974], [5.322, 3.361, 17.945], [8.589, 10.309, 20.426], [3.054, 3.44, 22.557], [9.564, 10.435, 24.14], [8.268, 5.19, 24.515], [8.27, 1.69, 24.516], [0.943, 9.252, 18.221], [3.014, 5.194, 24.51], [7.9, 2.866, 15.858], [8.869, 5.162, 20.275], [6.895, 8.688, 23.044], [3.05, 6.947, 22.555], [0.529, 3.44, 22.749], [3.018, 1.691, 24.51], [4.306, 6.94, 24.139], [5.458, 1.687, 24.567], [2.647, 6.944, 20.307], [1.097, 7.252, 19.011], [8.268, 8.687, 24.517], [5.769, 4.003, 15.954], [1.698, 8.671, 16.408], [2.037, 2.638, 18.396], [6.162, 5.598, 14.787], [9.771, 8.962, 16.464], [4.834, 9.726, 15.398], [7.264, 1.637, 15.19], [5.076, 0.747, 17.323], [0.541, 5.66, 12.545], [0.601, 2.294, 18.029], [4.27, 4.308, 17.93], [5.159, 10.056, 16.785], [4.873, 9.746, 13.902], [0.414, 3.227, 12.56], [0.712, 7.044, 13.155], [2.61, 10.024, 18.705], [7.871, 1.499, 13.757], [0.215, 7.111, 14.619], [6.992, 6.181, 15.716], [7.426, 7.459, 15.728], [0.786, 1.915, 12.499], [2.056, 1.608, 12.053], [10.241, 3.22, 18.997], [7.746, 7.65, 18.529], [7.472, 0.304, 15.884]]}, "structure_after_r2SCAN": {"cell_angstrom": [10.5, 10.5, 30.0], "elements": "O Si Si Si O O O Si O O O Si Si O Si O Si Si Si O Si O O Si O O O Si Si O O O O O Si O O Si O O Si O O O O Si O O Si O O O O Si O Si O O O Si Si O O Si O O O O O O O O Hf O O Hf O O O O Hf O O Hf Hf O Hf O O O Hf O Hf O O O O O Hf O Hf O O O Hf O O Hf O O Hf Hf O O Hf O O O O Hf Hf O O O O Hf O Hf O O Hf O O O Hf O O O Hf O Hf O O Hf O O O O O P O O P B B P O P O O O B O B O O O O", "tags": "111000111110010001101110010110011100010110000011001010110000011100100001212122111212211222111112212121112212111121222211221111222212112222221121111111111111111111111111", "positions_angstrom": [[4.292, 2.78, 12.388], [4.615, 4.194, 11.623], [6.494, 7.262, 9.408], [1.159, 3.825, 6.222], [6.919, 7.622, 6.237], [6.469, 1.469, 6.459], [0.019, 4.228, 10.186], [10.289, 4.374, 11.774], [8.92, 9.585, 12.487], [6.389, 9.894, 13.219], [3.322, 8.204, 11.038], [8.874, 3.632, 6.547], [10.361, 4.846, 8.722], [4.05, 0.273, 13.557], [3.841, 4.795, 6.026], [1.033, 4.197, 7.808], [7.846, 0.888, 7.136], [8.197, 1.54, 10.03], [4.261, 9.343, 10.29], [4.77, 3.497, 5.626], [7.507, 4.523, 10.89], [9.774, 1.186, 10.064], [0.218, 7.996, 12.127], [8.081, 8.376, 7.121], [1.217, 0.791, 8.458], [10.456, 0.928, 12.86], [1.856, 8.238, 7.639], [0.667, 8.509, 15.314], [0.371, 0.031, 9.657], [8.982, 2.022, 6.84], [10.392, 9.069, 9.091], [6.201, 4.203, 11.733], [5.631, 8.41, 10.229], [4.62, 8.25, 13.274], [2.26, 1.358, 7.356], [3.602, 4.779, 7.625], [3.718, 9.927, 8.849], [7.758, 0.161, 12.662], [2.317, 4.683, 5.433], [7.883, 3.155, 10.028], [3.701, 1.258, 12.264], [7.567, 8.204, 8.681], [1.594, 2.268, 6.207], [10.159, 4.002, 5.596], [4.715, 6.122, 5.704], [6.066, 3.047, 6.51], [4.141, 5.728, 12.065], [7.39, 0.892, 11.276], [0.318, 7.854, 8.115], [0.245, 6.421, 8.888], [0.957, 10.062, 11.09], [8.157, 9.908, 6.58], [0.792, 9.48, 14.021], [4.162, 3.597, 8.567], [8.725, 4.712, 11.943], [3.675, 7.27, 12.328], [7.372, 3.883, 5.985], [3.384, 2.216, 8.168], [7.768, 0.681, 8.722], [3.17, 9.232, 7.473], [5.41, 7.195, 6.714], [4.059, 4.0, 10.111], [7.192, 5.978, 10.157], [10.594, 9.775, 12.53], [5.585, 6.609, 8.229], [2.811, 0.039, 6.579], [4.313, 0.271, 11.099], [9.612, 7.793, 6.994], [8.996, 4.578, 7.87], [4.389, 8.449, 6.782], [5.712, 3.369, 8.081], [2.337, 7.126, 13.223], [4.69, 10.067, 24.084], [2.5, 8.416, 20.906], [6.162, 10.068, 22.699], [3.543, -0.238, 20.412], [3.397, 8.324, 24.456], [8.682, 6.566, 22.505], [10.028, 1.057, 20.639], [3.988, 4.46, 19.091], [9.22, 3.733, 17.424], [8.685, 3.067, 22.506], [10.044, 5.508, 17.527], [4.69, 3.068, 24.087], [7.274, 4.82, 22.991], [4.826, 7.013, 19.756], [8.08, 8.714, 16.937], [6.157, 6.568, 22.697], [0.591, 1.317, 24.507], [0.59, 8.319, 24.51], [6.276, 1.293, 19.0], [7.446, 1.328, 20.798], [9.055, 2.716, 20.427], [7.778, 10.095, 18.639], [2.229, 1.265, 20.869], [3.436, 10.068, 22.498], [5.838, 8.316, 24.512], [5.446, 9.924, 19.861], [9.942, 3.067, 24.087], [0.344, 2.637, 16.649], [2.023, 4.822, 22.985], [4.627, 1.76, 20.073], [6.021, 1.912, 15.02], [0.643, 0.523, 17.978], [2.027, 1.319, 22.984], [0.906, 6.571, 22.694], [4.412, 4.61, 16.697], [7.277, 1.318, 22.992], [5.96, 8.652, 17.31], [10.14, 8.684, 19.455], [6.297, 8.2, 19.385], [9.809, 6.463, 19.175], [6.162, 3.068, 22.7], [7.576, 4.985, 16.7], [2.026, 8.32, 22.982], [0.911, 10.069, 22.693], [0.588, 4.819, 24.51], [5.835, 4.819, 24.513], [8.02, 2.598, 18.66], [3.057, 3.008, 20.234], [9.94, 6.568, 24.087], [8.688, 10.062, 22.506], [2.186, 4.789, 20.882], [7.54, 8.428, 20.902], [5.636, 3.112, 17.927], [8.9, 9.985, 20.376], [3.434, 3.07, 22.503], [9.944, 10.065, 24.086], [8.648, 4.82, 24.46], [8.651, 1.32, 24.462], [1.272, 8.958, 18.142], [3.394, 4.824, 24.456], [8.139, 2.61, 15.886], [9.146, 4.82, 20.05], [7.275, 8.318, 22.99], [3.43, 6.577, 22.501], [0.909, 3.07, 22.694], [3.398, 1.321, 24.455], [4.687, 6.57, 24.085], [5.838, 1.318, 24.513], [2.981, 6.571, 20.239], [1.428, 6.956, 18.936], [8.648, 8.317, 24.463], [6.046, 3.798, 15.949], [1.938, 8.45, 16.253], [2.363, 2.378, 18.306], [6.459, 5.354, 14.734], [10.009, 8.828, 16.397], [5.033, 9.501, 15.373], [7.476, 1.422, 15.187], [5.353, 0.474, 17.308], [0.614, 5.604, 12.446], [0.927, 2.02, 17.951], [4.607, 4.078, 17.954], [5.414, 9.782, 16.778], [5.03, 9.621, 13.892], [0.453, 3.158, 12.522], [0.804, 6.982, 13.063], [2.944, 9.678, 18.643], [8.038, 1.353, 13.728], [0.282, 7.043, 14.506], [7.3, 5.943, 15.654], [7.746, 7.213, 15.652], [0.849, 1.849, 12.554], [2.15, 1.54, 12.238], [10.577, 2.911, 18.956], [8.056, 7.36, 18.432], [7.686, 0.056, 15.795]]}, "run_times": ["melt and quench of 2 cells with the learned potential PET-MAD, 64 runs (168 atoms): 2,124 to 6,098 s each on 4 vCPUs (AMD EPYC, Intel Xeon).", "r²SCAN relaxation, 128 runs (168 atoms): 118 to 1,279 s each on 16 vCPUs (AMD EPYC, Intel Xeon).", "HSE06 single point, 4 runs (168 atoms): 417 to 1,063 s each on 16 vCPUs (AMD EPYC, Intel Xeon)."]}